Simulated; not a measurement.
{"formula": "ThRuSi3", "space_group": "I4mm", "property": "phonon-limited electrical resistivity", "method": {"name": "Harmonic phonons and their coupling to the electrons by linear response in PBEsol, with spin–orbit coupling, and then the Boltzmann equation, whose result our own script scales to the converged plasma energy", "program": "dft", "known_error": "In our tests on 16 heavy metals it gave 0.6 to 1.3 times the measured resistivities, and typically 0.85 times."}, "notes": ["The mesh of phonons stands for a supercell 12 Å wide. The electrons' smearing of 0.4 eV, with which the phonons were calculated, can hide a weak charge-density wave. For the sums over the Fermi surface, the phonons and their coupling were interpolated onto a much denser mesh.", "The resistivity that is given without an axis is the inverse of the conductivity's mean over directions, the mean free path is a mean too, and the plasma energy a root mean square.", "In our tests on 19 superconductors, which were without spin–orbit coupling, λ in PBEsol missed the value inferred from experiment by a factor of 1.4 on average.", "It's in PBEsol since we don't run r²SCAN's linear response with spin–orbit coupling."], "caution": "Some of these results are doubtful; see the notes after them.", "values": {"resistivity_300K_microohm_cm": 30, "resistivity_by_axis_300K_microohm_cm": {"a": 33, "c": 26}, "resistivity_rise_300K_percent_per_K": 0.39, "resistivity_77K_microohm_cm": 3.9, "resistivity_of_8nm_wire_along_best_of_three_axes_300K_microohm_cm": 41, "current_weighted_mean_free_path_300K_nm": 7.0, "drude_lifetime_300K_fs": 13, "electronic_thermal_conductivity_by_wiedemann_franz_300K_W_per_m_K": 24, "plasma_energy_eV": 3.6, "plasma_energy_by_axis_eV": {"a": 3.4, "c": 3.8}, "root_mean_square_fermi_speed_1e6_m_per_s": 0.47, "states_of_both_spins_at_fermi_level_per_eV_per_atom": 0.38, "electron_phonon_coupling_lambda": 0.38, "transport_electron_phonon_coupling": 0.37, "phonon_energy_below_which_half_of_the_transport_coupling_lies_meV": 19, "phonon_energy_below_which_half_of_the_resistivity_at_77K_lies_meV": 15}, "structure": {"cell": {"a": 4.228, "c": 9.903}, "sites": [["Th", "2a", 0, 0, 0], ["Ru", "2a", 0, 0, 0.3394], ["Si", "2a", 0, 0, 0.5766], ["Si", "4b", 0, 0.5, 0.232]], "relaxed_in": "r²SCAN", "starting_structure": "a calculated one from the Materials Project"}, "ground_state": {"method": "r²SCAN", "program": "dft", "energy_above_hull_meV_per_atom": 0, "magnetic_order": "none"}, "notes_on_the_results": {"notes": ["The values aren't for the structure given, but for the one to which it relaxes again in PBEsol without spin–orbit coupling, where its volume is 2.0% smaller.", "In μΩ cm, the resistivity is 1207 times the transport coupling, λ_tr, over the square of the plasma energy in eV, times 0.92 for how fully 300 K excites the phonons, and times 0.95 for the rest: the current favours the states that scatter least, and the bands change within kT of the Fermi level. The rise with temperature and the value at 77 K are by Ziman's formula, which at 77 K lay 10 to 80% above the full Boltzmann equation in our tests.", "The wire is a square one along c, the best of three directions at right angles, whose walls scatter every electron diffusely. Wires in other directions may differ: in our two tests on cubic metals, they gave up to 7% more in NiAl, and about twice as much in ReO₃.", "The mean free path isn't scaled to the converged plasma energy, and its convergence with the mesh for the Fermi surface wasn't checked. With an eighth of the points on the mesh for the Fermi surface, the resistivity comes out within 1%, and the wire's differs by under 1%. The full mesh's density of states is within 3% of the converged one. The phonons' own mesh wasn't refined. At q = (0.5, 0, 0.5) in the reciprocal axes of the cell that is given, where a distortion would double the primitive cell, the phonons are merely interpolated, so an instability there could be missed."]}, "run_times": {"this_property": ["PBEsol single point, 2 runs (5 atoms): 3 s (128 k-points) and 5 s (1,125 k-points) on 4 vCPUs (AMD EPYC).", "PBEsol relaxation (5 atoms, 512 k-points, 6 steps): 17 s on 4 vCPUs (Intel Xeon).", "PBEsol+SOC DFPT electron–phonon coupling with its ground state, Boltzmann resistivity and Eliashberg equations (5 atoms, 432 k-points, 16-point q-mesh, 8,192-point fine k- and q-mesh): 80 min on 60 vCPUs (AMD EPYC).", "Together these used 80 vCPU-hours."]}}